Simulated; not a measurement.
{"formula": "Li2Ca3Cl8", "space_group": "Cmce", "property": "electric field gradients and quadrupole couplings", "method": {"name": "r²SCAN+rVV10", "program": "dft", "known_error": "In our tests on 74 crystals, 83 quadrupole couplings of various elements lay typically 10% from the measured ones, and within 25% four times in five, though small ones can be far off."}, "notes": ["The gradients are for atoms at rest. Vzz is the tensor's principal value of largest size. A coupling is the size of eQVzz/h, for the isotope's tabulated quadrupole moment Q (Stone, IAEA, INDC(NDS)-0833, 2021). A site's number counts its element's sites in the structure's order.", "The remaining notes are on the crystal's structure and ground state.", "The gap of a halide in r²SCAN+rVV10 is typically 25 to 35% too narrow, by our tests."], "caution": "Some of these results are doubtful; see the notes after them.", "values": {"sites": {"Li": {"Vzz_1e21_V_per_m2": 0.058, "asymmetry": 0.62, "isotope": "7Li", "quadrupole_coupling_size_MHz": 0.056, "highest_NQR_line_MHz": 0.03}, "Ca1": {"Vzz_1e21_V_per_m2": 1.25, "asymmetry": 0.93, "isotope": "43Ca", "quadrupole_coupling_size_MHz": 1.24, "highest_NQR_line_MHz": 0.24}, "Ca2": {"Vzz_1e21_V_per_m2": 0.67, "asymmetry": 0.94, "isotope": "43Ca", "quadrupole_coupling_size_MHz": 0.657, "highest_NQR_line_MHz": 0.127}, "Cl1": {"Vzz_1e21_V_per_m2": 1.92, "asymmetry": 0.38, "Vzz_axis": "towards a neighbouring Li", "isotope": "35Cl", "quadrupole_coupling_size_MHz": 3.79, "highest_NQR_line_MHz": 1.94}, "Cl2": {"Vzz_1e21_V_per_m2": -3.42, "asymmetry": 0.59, "Vzz_axis": "at 67° to its shortest bond (to Li)", "isotope": "35Cl", "quadrupole_coupling_size_MHz": 6.76, "highest_NQR_line_MHz": 3.57}, "Cl3": {"Vzz_1e21_V_per_m2": -4.29, "asymmetry": 0.55, "Vzz_axis": "at 76° to its shortest bond (to Li)", "isotope": "35Cl", "quadrupole_coupling_size_MHz": 8.47, "highest_NQR_line_MHz": 4.44}}}, "structure": {"cell": {"a": 8.061, "b": 14.956, "c": 10.864}, "sites": [["Li", "8f", 0, 0.1129, 0.3929], ["Ca", "4a", 0, 0, 0], ["Ca", "8e", 0.25, 0.3481, 0.25], ["Cl", "8f", 0, 0.0198, 0.7485], ["Cl", "8f", 0, 0.2308, 0.2494], ["Cl", "16g", 0.2478, 0.1235, 0.9966]], "relaxed_in": "r²SCAN+rVV10", "starting_structure": "a calculated one from the Alexandria database"}, "ground_state": {"method": "r²SCAN+rVV10", "program": "dft", "energy_above_hull_meV_per_atom": 36, "magnetic_order": "none"}, "notes_on_the_results": {"notes": ["By Löwdin's projections, Cl1's p orbital along the axis of Vzz holds 1.86 electrons, and the two across it 1.86 each on average; Cl2's p orbital along the axis of Vzz holds 1.90 electrons, and the two across it 1.85 each on average; Cl3's p orbital along the axis of Vzz holds 1.91 electrons, and the two across it 1.85 each on average. These counts move charge from anions to cations, so they compare only between sites with like neighbours, and to about 0.03 electron. In our tests an imbalance of under 0.2 electron followed the gradient poorly.", "Where the asymmetry is near 1, Vzz's sign and axis say little."]}, "run_times": {"this_property": ["r²SCAN+rVV10 single point with electric field gradients (26 atoms, 72 k-points): 17 s on 16 vCPUs (Intel Xeon).", "r²SCAN+rVV10 single point (26 atoms, 72 k-points): 21 s on 16 vCPUs (Intel Xeon).", "Together these used 10 vCPU-minutes."]}}